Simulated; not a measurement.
{"formula": "Bi2ZnB2O7", "space_group": "Pba2", "property": "the elastic constants, and the bulk, shear and Young's moduli", "method": {"name": "small strains, starting from the crystal as relaxed in r²SCAN", "program": "our DFT code", "run_in": "r²SCAN", "as_run": ["Our DFT code strained the relaxed crystal, in r²SCAN."], "in_general": "The cell is strained slightly along each independent direction, its atoms are relaxed, and the elastic constants are read from the stresses, in the ground state's own method and magnetic order. The moduli are Hill's means for a dense polycrystal at 0 K. They say how a perfect crystal gives at first, and nothing of when it yields or breaks. Our DFT code, VASP or ABINIT gives the forces and stresses, and our own scripts fit the constants to them. Outside our DFT code they also relax the atoms, and they correct VASP's stress for its cutoff."}, "notes": ["Our DFT code strained the relaxed crystal, in r²SCAN."], "values": {"bulk_modulus_in_GPa": 103, "shear_modulus_in_GPa": 49, "Young's_modulus_in_GPa": 127}, "structure": {"cell": {"a": 10.831, "b": 11.009, "c": 4.903}, "sites": [["Bi", "4c", 0.0155, 0.1873, 0.0023], ["Bi", "4c", 0.1801, 0.5326, 0], ["Zn", "4c", 0.2411, 0.2597, 0.5111], ["B", "4c", 0.015, 0.6271, 0.4575], ["B", "4c", 0.1159, 0.9802, 0.4974], ["O", "2a", 0, 0, 0.622], ["O", "2b", 0, 0.5, 0.3675], ["O", "4c", 0.0212, 0.6411, 0.7533], ["O", "4c", 0.0861, 0.2981, 0.3336], ["O", "4c", 0.1306, 0.672, 0.3158], ["O", "4c", 0.1346, 0.0234, 0.2424], ["O", "4c", 0.198, 0.9158, 0.6453], ["O", "4c", 0.2, 0.175, 0.8443]], "relaxed_in": "r²SCAN", "starting_structure": "a measured one from the Crystallography Open Database"}, "notes_on_the_results": {"notes": ["Elastic constants in GPa (atoms relaxed under strains of about 1%, x along a and y in the plane of a and b): C₁₁ = 174, C₁₂ = 65.5, C₁₃ = 72.5, C₂₂ = 133, C₂₃ = 88.1, C₃₃ = 180, C₄₄ = 58.8, C₅₅ = 57.6, C₆₆ = 48.6.", "A polycrystal, by Hill's mean: bulk modulus 103 GPa, shear modulus 49.1 GPa, Young's modulus 127 GPa, Poisson's ratio 0.29."]}, "run_times": {"this_calculation": ["Our DFT code, r²SCAN relaxation in a fixed cell for the elastic constants, 7 runs (48 atoms, 32 k-points): from 44 s (3 steps) to 9.5 min (9 steps) on 16 vCPUs, summing to 25 min."]}}